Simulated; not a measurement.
{"formula": "Tl4HgBr6", "space_group": "P4/mnc", "property": "band gap under pressure", "method": {"name": "r²SCAN+rVV10, from cells of slightly less and more volume with the shape and atoms relaxed, at 0 K", "program": "dft", "known_error": "In our tests of r²SCAN on nine mostly stiff crystals without moments, the gap's dE/d ln V was on average 1.0 eV from the measured one and its dE/dP 7 meV per GPa, though a soft crystal's error per GPa can be many times that."}, "notes": ["The slopes leave out spin–orbit coupling, which can change them.", "The remaining notes are on the crystal's structure and ground state.", "Without spin–orbit coupling, the gap in r²SCAN+rVV10 of a halide of Tl or Pb is typically about 10% too narrow."], "values": {"gap_slope_with_pressure_meV_per_GPa": -132, "gap_slope_with_log_volume_eV": 2.97, "least_direct_gap_slope_with_log_volume_eV": 2.97, "hydrostatic_bulk_modulus_GPa": 22.4}, "structure": {"cell": {"a": 8.805, "c": 8.795}, "sites": [["Tl", "8g", 0.1457, 0.6457, 0.25], ["Hg", "2a", 0, 0, 0], ["Br", "4e", 0, 0, 0.2899], ["Br", "8h", 0.1443, 0.3199, 0]], "relaxed_in": "r²SCAN+rVV10", "starting_structure": "a measured one from the Crystallography Open Database"}, "ground_state": {"method": "r²SCAN+rVV10", "program": "dft", "energy_above_hull_meV_per_atom": 0, "band_gap_eV": 1.93, "band_gap_with_spin_orbit_eV": 1.92, "magnetic_order": "none"}, "notes_on_the_results": {"notes": ["With 2% less and more volume (steps of 0.02 in ln V), and the shape and atoms relaxed, the pressure changes by +0.48 and −0.42 GPa, which is a bulk modulus of 22.4 GPa. Each 1% of volume changes a by 0.36% and c by 0.28%.", "The r²SCAN+rVV10 gap changes by −59 meV when squeezed and by +60 meV when stretched, so dE/d ln V is 2.97 eV and dE/dP is −132.2 meV per GPa.", "The gap stays direct, so the least direct gap has nearly the same slope."]}, "run_times": {"this_property": ["r²SCAN+rVV10 relaxation in a fixed cell, 7 runs (22 atoms, 54 k-points): from 12 s (1 step) to 23 s (4 steps) on 16 vCPUs (AMD EPYC), summing to 1.8 min.", "r²SCAN+rVV10 single point with band energies, 3 runs (22 atoms, 3×3×3 k-mesh, bands at 25 k-points): 12 s each on 16 vCPUs (AMD EPYC), summing to 36 s.", "Together these used 38 vCPU-minutes."]}}